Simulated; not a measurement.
{"formula": "Bi2Ge3S6", "space_group": "C2/m", "property": "Seebeck coefficient against doping and temperature", "of": {"carriers": "holes"}, "method": {"name": "Boltzmann equation at a constant relaxation time, on r²SCAN's bands with spin–orbit coupling", "program": "The DFT code and BoltzTraP2 26.3.1", "known_error": "In our tests on six undoped semimetals at 300 K, it had the wrong sign in four, and missed the measured coefficients by 9 to 177 μV/K. In later tests with the DFT code on ScAs and WSi₂, whose bands overlap by over 1 eV, it had the right signs, and missed their small coefficients by up to 7 μV/K. In our tests on 18 doped crystals with gaps under 1 eV in r²SCAN, it missed 76 measured coefficients by 24 μV/K in the median, and nine in ten by under 100. Our checks add no k-points between the lines that a note describes, so a value can occasionally be off by several times what they show, above all where many bands cross near an edge, as in a supercell."}, "notes": ["The undoped values hang on the gap, and the coefficient above all on the assumption that electrons and holes have the same relaxation time.", "Each mass is that of one parabolic band with as many holes and the same conductivity or Seebeck coefficient. Those are of the holes alone, and count the undoped crystal's own among them.", "The values without an axis are for grains of all orientations side by side. In so low a symmetry the axes are the conductivity's principal ones, which are found anew at each doping and temperature.", "While one sign of carrier conducts, the coefficient depends on how the relaxation time changes with energy, and not on its length. The second set of values has scattering in proportion to the density of states, which in doped crystals missed measurements by more, nearly always falling short, and sometimes had the wrong sign.", "The highest power factor is sought among the dopings of 10¹⁷ to 10²¹ per cm³ that give the coefficient the carriers' own sign, and leave the Fermi level within 0.5 eV of the gap.", "Doping only moves the Fermi level in the static crystal's bands, which is crude at 10²¹ per cm³. Phonon drag and polarons are left out, and whether the crystal can be so doped or so heated isn't calculated.", "The remaining notes are on the crystal's structure and ground state.", "The ground state's two gaps alone don't show whether spin–orbit coupling has inverted the bands.", "Without spin–orbit coupling, the gap in r²SCAN of a compound of Pb, Bi or Po can be far wider than the real one, as it is in PbTe and Bi₂Te₃.", "With spin–orbit coupling a gap in r²SCAN is usually too narrow, unless the bands are inverted, so it needn't be nearer the real one than the gap without."], "caution": "Some of these results are doubtful; see the notes after them.", "values": {"net_doping_per_cm3": [1e+18, 1e+19, 1e+20, 1e+21], "seebeck_coefficient_microvolt_per_K": {"300 K": [279, 204, 128, 19], "600 K": [-35, 136, 196, 56], "900 K": [-48, -11, 178, 84]}, "seebeck_coefficient_with_scattering_by_density_of_states_microvolt_per_K": {"300 K": [176, 78, -22, 20], "600 K": [-99, -22, 35, 30], "900 K": [-92, -86, -4, 28]}, "seebeck_coefficient_by_axis_microvolt_per_K": {"best conducting": {"300 K": [318, 214, 137, -15], "600 K": [-139, 286, 197, 14], "900 K": [-118, -90, 218, 41]}, "second": {"300 K": [222, 194, 124, 53], "600 K": [-34, 27, 209, 86], "900 K": [-118, 26, 155, 110]}, "third": {"300 K": [273, 191, 99, 69], "600 K": [179, 34, 166, 111], "900 K": [197, 91, 111, 134]}}, "conductivity_over_relaxation_time_1e18_per_ohm_m_s": {"300 K": [0.084, 0.6, 3.6, 15], "600 K": [0.55, 0.59, 2.7, 14], "900 K": [1.6, 1.6, 2.4, 13]}, "conductivity_over_relaxation_time_by_axis_1e18_per_ohm_m_s": {"best conducting": {"300 K": [0.12, 0.92, 6.4, 24], "600 K": [0.75, 0.73, 4.6, 20], "900 K": [2.3, 2.1, 3.5, 17]}, "second": {"300 K": [0.078, 0.52, 2.8, 17], "600 K": [0.53, 0.65, 2.3, 17], "900 K": [1.4, 1.3, 2.5, 16]}, "third": {"300 K": [0.053, 0.35, 1.5, 4.8], "600 K": [0.36, 0.39, 1.2, 6.1], "900 K": [1.1, 1.2, 1.3, 6.6]}}, "undoped_seebeck_coefficient_microvolt_per_K": {"300 K": -43, "600 K": -56, "900 K": -52}, "undoped_seebeck_coefficient_with_scattering_by_density_of_states_microvolt_per_K": {"300 K": -59, "600 K": -106, "900 K": -93}, "undoped_seebeck_coefficient_by_axis_microvolt_per_K": {"best conducting": {"300 K": -167, "600 K": -154, "900 K": -121}, "second": {"300 K": 18, "600 K": -81, "900 K": -124}, "third": {"300 K": 95, "600 K": 203, "900 K": 199}}, "undoped_conductivity_over_relaxation_time_1e18_per_ohm_m_s": {"300 K": 0.049, "600 K": 0.56, "900 K": 1.6}, "undoped_conductivity_over_relaxation_time_by_axis_1e18_per_ohm_m_s": {"best conducting": {"300 K": 0.061, "600 K": 0.79, "900 K": 2.3}, "second": {"300 K": 0.058, "600 K": 0.55, "900 K": 1.4}, "third": {"300 K": 0.028, "600 K": 0.35, "900 K": 1.1}}, "undoped_carriers_of_each_sign_per_cm3": {"300 K": 2.9e+17, "600 K": 5.7e+18, "900 K": 2.5e+19}, "fermi_level_below_the_valence_band_top_eV": {"300 K": [-0.03, 0.03, 0.12, 0.27], "600 K": [-0.09, -0.05, 0.07, 0.27], "900 K": [-0.11, -0.1, 0.01, 0.25]}, "conductivity_mass_in_electron_masses": {"300 K": [0.4, 0.47, 0.79, 1.8], "600 K": [0.85, 0.87, 1.1, 2.0], "900 K": [1.3, 1.3, 1.4, 2.2]}, "seebeck_mass_in_electron_masses": {"300 K": [0.37, 0.47, 1.1, 0.63], "600 K": [0.85, 0.87, 1.0, 0.94], "900 K": [1.0, 1.0, 1.1, 0.99]}, "highest_power_factor_over_relaxation_time_1e10_W_per_m_K2_s": {"300 K": 6.3, "600 K": 11, "900 K": 14}, "doping_at_that_power_factor_per_cm3": {"300 K": 2e+20, "600 K": 2e+20, "900 K": 4e+20}, "seebeck_coefficient_at_that_power_factor_microvolt_per_K": {"300 K": 110, "600 K": 153, "900 K": 149}, "gap_of_these_bands_eV": 0.13}, "structure": {"cell": {"a": 13.635, "b": 3.889, "c": 20.091, "beta": 91.48}, "sites": [["Bi", "4i", 0.1112, 0, 0.3773], ["Bi", "4i", 0.3577, 0, 0.0502], ["Ge", "4i", 0.0734, 0, 0.1273], ["Ge", "4i", 0.2113, 0, 0.7411], ["Ge", "4i", 0.3851, 0, 0.4411], ["S", "2a", 0, 0, 0], ["S", "2c", 0, 0, 0.5], ["S", "4i", 0.1702, 0, 0.2505], ["S", "4i", 0.2244, 0, 0.6186], ["S", "4i", 0.2635, 0, 0.9087], ["S", "4i", 0.4813, 0, 0.343], ["S", "4i", 0.4697, 0, 0.1617]], "relaxed_in": "r²SCAN", "starting_structure": "a guess, made by putting other elements into another crystal's structure, and relaxing or resizing it with learned potentials"}, "ground_state": {"method": "r²SCAN", "program": "dft", "energy_above_hull_meV_per_atom": 99, "magnetic_order": "none"}, "notes_on_the_results": {"notes": ["The undoped crystal's own electrons and holes change the coefficient by 10 μV/K or more up to 10¹⁸ per cm³ at 300 K, up to 10¹⁹ at 600 K and up to 10²⁰ at 900 K, and the second set's often at heavier doping and lower temperature too. Those values, of which some even have their sign reversed, hang on the gap, and on giving electrons and holes the same relaxation time. r²SCAN usually makes a gap too narrow. HSE06 gives these bands a gap of 0.38 eV.", "The bands have a gap of 0.13 eV, against a gap of 0.56 eV without spin–orbit coupling. A narrow gap or an overlap can change much with the method, and these results with it.", "The sums count the calculated bands' states within 1.2 eV of the band edges, with BoltzTraP2's limit on the Fermi function's argument (fd._FD_XMAX) set to 60. For the second set, our script finds the mean squared velocity at each energy in bins of 0.005 meV, on up to eight randomly shifted k-meshes.", "BoltzTraP2 interpolated the bands from 1,131 k-points that symmetry leaves distinct, and misses further points near the edges by about 1 meV. The crystal's lattice planes lie up to 20.1 Å apart, so each k-point near a band edge was put on a line of 16 across the zone, at right angles to those planes. As a check, the sums were repeated with lines of half as many, and with a Fourier series that is smoother from one line to the next, and on a coarser mesh of the interpolated bands, each time with other random shifts. That changes the given tables of Seebeck coefficients and conductivities by 3% or less, with a coefficient's size taken as at least 86 μV/K and at most 500."]}, "run_times": {"this_property": ["r²SCAN+SOC single point with band energies, 4 runs (22 atoms, 48 k-points): from 25 s (bands at 5 k-points) to 74 s (bands at 85 k-points) on 16 vCPUs (AMD EPYC), summing to 3.5 min.", "r²SCAN+SOC single point with band energies, 6 runs (22 atoms, 48 k-points): from 1.9 min to 6.4 min (both of those: bands at 165 k-points) on 16 vCPUs (Intel Xeon), summing to 25 min.", "BoltzTraP2, band interpolation and Boltzmann transport, 4 runs (22 atoms, 11 bands): from 15 s (574 irreducible k-points) to 50 s (1,131 irreducible k-points) on 4 vCPUs (AMD EPYC), summing to 2.6 min.", "Together these used 7.7 vCPU-hours."]}}